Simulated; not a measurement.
{"formula": "Sc6GaAl", "space_group": "P4/mmm", "property": "a calculation that gave no result", "of": {"calculation": "magnetocrystalline anisotropy", "settings": {"functional": "r2SCAN", "self-consistent": false}}, "method": {"name": "magnetocrystalline anisotropy, for the crystal as relaxed in r²SCAN", "program": "dft"}, "notes": ["The remaining notes are on the crystal's structure and ground state.", "r²SCAN can give a metal moments that are too large, or that the real one lacks, and can choose the wrong order."], "structure": {"cell": {"a": 4.415, "c": 8.833}, "sites": [["Sc", "1a", 0, 0, 0], ["Sc", "1b", 0, 0, 0.5], ["Sc", "4i", 0, 0.5, 0.2476], ["Ga", "1c", 0.5, 0.5, 0], ["Al", "1d", 0.5, 0.5, 0.5]], "relaxed_in": "r²SCAN", "starting_structure": "a calculated one from the Alexandria database"}, "ground_state": {"method": "r²SCAN", "program": "dft", "energy_above_hull_meV_per_atom": 45, "magnetic_order": "ferromagnetic"}, "notes_on_the_results": {"notes": ["The anisotropy is not settled, since the spins' response to spin–orbit coupling could not be solved."]}, "run_times": {"this_calculation": ["r²SCAN single point with force-theorem magnetic anisotropy, stopped by an error (8 atoms, 216 k-points, spin-polarised): 23 s on 16 vCPUs (AMD EPYC)."]}}